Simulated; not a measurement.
{"formula": "PtAg4Au", "space_group": "P4/mmm", "property": "plasma frequency and Fermi velocity", "method": {"name": "r²SCAN", "program": "The DFT code and BoltzTraP2 26.3.1", "known_error": "In our tests on 28 metals, its plasma frequencies missed the measured ones by 13% in the median and were mostly too high, most of all in the magnets Fe and FeSn, at 1.7 and 2.6 times the measured."}, "notes": ["BoltzTraP2 interpolated the bands from 468 irreducible k-points. The sums over the Fermi surface are at 300 K, without spin–orbit coupling. The plasma frequency is Drude's, unscreened. All electrons are taken to have one mean free path λ, which isn't calculated. Correlations that make electrons heavier are left out."], "structure": {"cell": {"a": 2.851, "c": 12.456}, "sites": [["Pt", "1a", 0, 0, 0], ["Ag", "2g", 0, 0, 0.3295], ["Ag", "2h", 0.5, 0.5, 0.1613], ["Au", "1d", 0.5, 0.5, 0.5]], "relaxed_in": "r²SCAN", "starting_structure": "a calculated one from the Alexandria database"}, "values": {"plasma_frequency_eV": 7.43, "rms_fermi_velocity_1e5_m_per_s": 10.6, "resistivity_times_mean_free_path_1e-16_ohm_m2": 10.0, "lowest_plasma_frequency_eV": 6.67, "highest_plasma_frequency_eV": 7.79, "resistivity_times_mean_free_path_along_best_axis_1e-16_ohm_m2": 8.92, "resistivity_times_mean_free_path_along_worst_axis_1e-16_ohm_m2": 13.3}, "ground_state": {"method": "r²SCAN", "program": "dft", "energy_above_hull_meV_per_atom": 34, "magnetic_order": "none"}, "notes_on_the_results": {"notes": ["The plasma frequency is 7.79 eV in the ab plane and 6.67 along c, with a root mean square of 7.43. On their own k-mesh, these sums have 0.32 states per eV and atom at the Fermi level.", "The resistivity times λ is 8.92 × 10⁻¹⁶ Ω m² in the ab plane and 13.3 along c, with a harmonic mean of 10.0."]}, "run_times": {"this_property": ["r²SCAN single point with band energies, 4 runs (6 atoms, 484 k-points): from 12 s (bands at 90 k-points) to 21 s (bands at 320 k-points) on 4 vCPUs (AMD EPYC), summing to 73 s.", "r²SCAN single point with band energies (6 atoms, 484 k-points, bands at 468 k-points): 5 s on 16 vCPUs (AMD EPYC).", "BoltzTraP2, band interpolation and Boltzmann transport, 3 runs (6 atoms): from 17 s (6 bands, 90 irreducible k-points) to 21 s (7 bands, 207 irreducible k-points) on 4 vCPUs (Intel Xeon), summing to 56 s.", "Together these used 9.9 vCPU-minutes."]}}